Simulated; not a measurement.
{"formula": "Cs2ZrF6", "space_group": "P-3m1", "property": "point defect", "of": {"defect": "F vacancy"}, "method": {"name": "HSE06 supercell at one k-point, with the atoms held where r²SCAN left them after a search in PBEsol, and corrected for its size", "program": "VASP 6.6.1, with our DFT code for the band gap and the permittivities, and pydefect 0.10.1 for the correction", "known_error": "Seven anion vacancies' levels were 0.5 eV from measured ones on average."}, "notes": ["Charges from +1 to −1 were calculated, in a supercell of 54 atoms whose images lie 10.0 Å apart. There, at one mean-value k-point, away from Γ, VASP relaxed five defect structures with PBEsol, and then, with r²SCAN, the best at each charge that the defect held. A relaxation stops, often at its first step in the second functional, once it is predicted to gain under 4 meV more in the first or 8 meV in the second, and that gain is counted. One that runs out of steps may have up to 50 meV left. The size correction (after Kumagai and Oba) uses a static permittivity of 7.5 to 7.6 by axis.", "The remaining notes are on the crystal's structure and ground state.", "The gap of a halide in r²SCAN is typically 25 to 35% too narrow, by our tests."], "caution": "Some of these results are doubtful; see the notes after them.", "structure": {"cell": {"a": 6.4, "c": 4.977}, "sites": [["Cs", "2d", "1/3", "2/3", 0.3023], ["Zr", "1a", 0, 0, 0], ["F", "6i", 0.1521, 0.8479, 0.7771]], "relaxed_in": "r²SCAN", "starting_structure": "a measured one from the Crystallography Open Database"}, "values": {"host_band_gap_eV": 9.22, "stable_charges": [1, 0, -1], "transition_levels": [{"charges": "+1/0", "above_valence_band_eV": 7.24, "below_conduction_band_eV": 1.98}, {"charges": "0/-1", "above_valence_band_eV": 8.73, "below_conduction_band_eV": 0.49}]}, "ground_state": {"method": "r²SCAN", "program": "our DFT code", "energy_above_hull_meV_per_atom": 0, "magnetic_order": "none"}, "notes_on_the_results": {"notes": ["VASP then ran HSE06 on three of the defect's structures and on the perfect cell, with the atoms held. Those are the states that were stable in r²SCAN or might become so, and the hybrid hasn't tested any other charge. The valence-band top is the perfect cell's highest level, moved by r²SCAN's step from its k-point to the true top, and the gap of 9.2 eV is HSE06's by our DFT code.", "As the Fermi level rises through the gap, the defect's charge goes from +1 to 0, then −1. (+1/0) lies 7.24 eV above the valence-band top and 1.98 eV below the conduction-band bottom. (0/−1) lies 8.73 eV above the valence-band top and 0.49 eV below the conduction-band bottom.", "Counting from the valence-band top, the study from r²SCAN's energies, in the same gap, has (+1/0) at 7.13 eV; (0/−1) at 8.62 eV.", "At a charge of +1, its nearest Zr (at first 2.02 Å away) moves about 0.3 Å outwards. At a charge of 0, with one unpaired electron and 87% of the atoms' spin on one Zr, its nearest Zr (at first 2.02 Å away) moves about 0.15 Å outwards. At a charge of −1, its nearest Zr (at first 2.02 Å away) moves about 0.15 Å inwards.", "In the study in r²SCAN, the last electron at a charge of −1 is bound hardly more deeply, if at all, than one that traps itself in the perfect crystal, which gains 1.42 eV with its self-interaction avoided. So it may belong or pass to the host, and that charge may not be stable. HSE06 often makes so wide a gap too narrow, by a few tenths of an eV or, in the widest, by over 2 eV, so levels may lie further from one edge or both than is given, and one just inside the true gap may be missed.", "The remaining notes are on the crystal's structure and ground state.", "Learned potentials relaxed some other structures of this formula and put them higher, and DFT didn't calculate them, so one may still be lower."]}, "run_times": {"this_property": ["Our DFT code, r²SCAN single point (9 atoms, 60 k-points): 10 s on 4 vCPUs (Intel Xeon).", "Our DFT code, HSE06 single point with band energies (9 atoms, 36 k-points, bands at 2 k-points): 24 s on 16 vCPUs (Intel Xeon).", "Our DFT code, r²SCAN single point with band energies (9 atoms, 150 k-points, bands at 4 k-points): 12 s on 4 vCPUs (Intel Xeon).", "Our DFT code, r²SCAN DFPT Γ-point phonons, permittivity and Born charges with their ground state (9 atoms, 60 k-points, further k-points of its own for the field's response): 15 s on 16 vCPUs (AMD EPYC).", "pydefect, finite-size charge corrections, 6 runs: 2 s each on 4 vCPUs, summing to 12 s.", "Its runs, timed or not, include those on the perfect crystal, and the semilocal search for the defect's structures."]}}